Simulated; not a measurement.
{"formula": "BiPtAlO6", "space_group": "P-31c", "property": "Bader charges", "method": {"name": "r²SCAN, with Bader's analysis of the density", "program": "our DFT code", "known_error": "In our tests on over 100 crystals, our DFT code's and VASP's mean charges of an element differed by 0.01 e in the median, and by about 0.3 e at most, in perchlorates, where our DFT code's match a calculation with all the electrons."}, "notes": ["A Bader charge is not an oxidation state: in a salt it's usually smaller, and in an alloy it also counts how the atoms share the space.", "Our own script averages the atoms' charges, and gives any maximum of the density on a bond between two like atoms of a non-metal or metalloid to those atoms.", "Electrons between the atoms, as in an electride, count as an atom's unless the density has a maximum there.", "The values leave out spin–orbit coupling."], "caution": "The crystal's structure or ground state is in some doubt; see the notes after the results.", "structure": {"cell": {"a": 5.035, "c": 9.086}, "sites": [["Bi", "2b", 0, 0, 0], ["Pt", "2c", "1/3", "2/3", 0.25], ["Al", "2d", "2/3", "1/3", 0.25], ["O", "12i", 0.0142, 0.3627, 0.6337]], "relaxed_in": "r²SCAN", "starting_structure": "a calculated one from the Alexandria database"}, "values": {"mean_charges_e": {"Bi": 2.55, "Pt": 1.73, "Al": 2.59, "O": -1.15}, "mean_basin_volumes_Å3": {"Bi": 13.5, "Pt": 11.9, "Al": 3.1, "O": 11.9}}, "ground_state": {"method": "r²SCAN", "program": "our DFT code", "energy_above_hull_meV_per_atom": 75, "magnetic_order": "none"}, "notes_on_the_results": {"notes": ["The remaining notes are on the crystal's structure and ground state.", "The ground state's bands, in r²SCAN, touch or overlap only slightly, and that functional can close a real gap.", "Spin–orbit coupling takes the ground state's density of states at the Fermi level from 0.06 to 0.04 per eV per atom."]}, "run_times": {"this_property": ["Our DFT code, r²SCAN single point with Bader charges (18 atoms, 600 k-points): 10 s on 16 vCPUs (AMD EPYC)."]}}